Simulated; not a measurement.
{"step": "BN(C(CH3)(NCH3))(CH3)* → Me-amd* + B*", "abbreviations": {"Me-amd": "N,N'-dimethylacetamidinate, C4H9N2"}, "face": "Ru(0001)", "about": "Part of a network of reactions for the thermal atomic layer deposition of Ru on itself. The slab was cut from the crystal at rev-vdW-DF2's lattice (a = 2.711, c = 4.276 Å), and is 6.4 Å thick, with its lowest 50% of atoms held. In rev-vdW-DF2's tests of this slab with Cl, CO and an adatom, a finer k-mesh than the energies' moved an energy of adsorption by up to 0.01 eV (0.5%), a wider cell (where the site was the same) by 0.01 eV (0.6%), and more held layers by 0.07 eV (3.3%), where the percentages are of those energies' mean size.", "method": "Plane-wave PAW DFT in our DFT code. rev-vdW-DF2 made the structures and vibrations, from starts that learned potentials proposed, and r²SCAN+rVV10, optB88-vdW and RPBE are single points on those structures. optB88-vdW is close kin to rev-vdW-DF2, so their agreement shows little, and RPBE has no dispersion, so it binds large fragments too weakly. A star marks what is adsorbed. Each fragment is alone in its cell on a clean face, where a film that grows is crowded and rough. Energies are electronic, with no zero-point energy unless they say so. The slab is Ru64, with its lowest 32 atoms held, in a cell of 1.02 nm² by 25 Å, with a dipole correction. Its k-mesh is 2×2 shifted for structures and 3×3 shifted for energies, which are extrapolated from a Gaussian smearing of 0.2 eV. Each energy had a search for lower electronic states. rev-vdW-DF2's also tested for a magnet, and the other methods have spin only where it found one. Wavenumbers are with the slab held still, so by the reduced mass the stretch of a bond to one of its atoms is too low, by up to about half where that atom is much the lighter. Reactants and products are each at their lowest found, and apart, from runs that aren't among those timed here. Atoms count as bonded within 1.22 times the sum of their covalent radii plus 0.1 Å, and hollows of different stacking aren't told apart.", "search": "The learned potential PET-MAD began 18 scans and 40 guesses with the bonds half made, and refined the lowest, which it also tried at 24 other places. Another learned potential climbed from 32 copies of the lowest tops. DFT tried 3 of the lowest paths, and a lower one may exist. Moves between sites and conformers are taken to be faster than the step. One calculator jumped between all these structures, which is the likely cause of any warning on its trajectory's energy.", "known_errors": ["Against 15 barriers of small molecules on Ru, Rh, Ir and NiAl, derived from measurements (three are those of functionals that match molecular beams, one of them RPBE), the mean absolute error was 0.41 eV (46% of the mean size) in rev-vdW-DF2, 0.50 (55%) in r²SCAN+rVV10, 0.35 (39%) in optB88-vdW and 0.16 (18%) in RPBE. On average rev-vdW-DF2 put the 7 from the gas 0.56 eV (77%) too low, the 5 splittings on the surface 0.29 eV (31%) too low and the 3 recombinations 0.28 eV (22%) too high. In rev-vdW-DF2, 29 differences between them of over 0.2 eV (0.87 on average) were 58% off, and 86% had the right sign. So rev-vdW-DF2 missed our pass mark (0.2 eV and 25%, with differences under 50% off and 85% right in sign). RPBE met it. Trends between faces are barely tested. No measured case had a halogen, a precursor or a large ligand, or was on Mo or a silicide.", "A random 162 steps were searched again on PET-MAD alone, about three times as hard and from another seed. In rev-vdW-DF2 its top was over 0.1 eV lower (about 14% of a typical barrier) in 24, and that much higher in 11. Only 10 of the lower ones were converged saddles that lead to the products, and those were at most 0.5 eV lower.", "As a test of the program alone, VASP made r²SCAN+rVV10 single points on the same structures for 1099 steps of smaller fragments without spin. Its barriers differed from our DFT code's by a mean 0.004 eV (0.6% of their mean size), and by at most 0.03."], "outcome": "The top is a saddle that was converged on DFT's forces, with a negative curvature along its mode. DFT relaxations from its two sides gave the structures before and after it. Those could stop at 0.05 eV/Å, so either may be a shelf and no true minimum.", "top_above_the_reactants_eV": {"rev-vdW-DF2": 1.12, "r²SCAN+rVV10": 1.09, "optB88-vdW": 1.13, "RPBE": 1.38, "range": "0.29 eV, 25% of their mean size (0.04 eV without RPBE)"}, "reaction_energy_eV": {"rev-vdW-DF2": 0.62, "r²SCAN+rVV10": 0.51, "optB88-vdW": 0.66, "RPBE": 0.98, "range": "0.47 eV, 68% of their mean size (0.15 eV without RPBE)", "signs": "agree"}, "rates": {"about": "By transition-state theory, at kT/h over the highest in free energy of the top and the two sides, with no tunnelling, diffusion or count of equivalent paths. Where two fragments meet, a constant is per site, and is to be multiplied by both coverages. The adsorbate's atoms vibrate harmonically on a rigid slab, with imaginary modes and those under 50 cm⁻¹ raised to that, which understates the entropy of what is loosely bound.", "°C": [200, 300, 400], "forward": {"rev-vdW-DF2_zero_point_change_to_the_top_eV": -0.05, "rev-vdW-DF2_prefactor_over_the_top_at_300_°C_per_s": "2.7e+12", "log10_rate_constant_per_s": {"rev-vdW-DF2": [1.0, 3.0, 4.4], "r²SCAN+rVV10": [1.3, 3.3, 4.7], "optB88-vdW": [0.8, 2.9, 4.3], "RPBE": [-1.8, 0.7, 2.5], "range": [3.1, 2.6, 2.2], "range_without_RPBE": [0.5, 0.4, 0.4]}}, "backward": {"rev-vdW-DF2_zero_point_change_to_the_top_eV": 0.01, "rev-vdW-DF2_prefactor_over_the_top_at_300_°C_per_s": "2.8e+12", "log10_rate_constant_per_s": {"rev-vdW-DF2": [7.1, 8.0, 8.7], "r²SCAN+rVV10": [6.2, 7.3, 8.1], "optB88-vdW": [7.3, 8.2, 8.9], "RPBE": [8.1, 8.9, 9.4], "range": [1.9, 1.6, 1.3], "range_without_RPBE": [1.1, 0.9, 0.8]}}}, "in_rev-vdW-DF2": {"apart": {"BN(C(CH3)(NCH3))(CH3)*": "B to 3 Ru; N to 1 Ru", "B*": "B to 3 Ru", "Me-amd*": "N to 2 Ru; N to 1 Ru"}, "along_the_path": {"before": {"eV_against_the_top_on_the_structures_mesh": -0.86, "parting_B1–N2_Å": 1.5, "bonded": "B to 3 Ru; N to 1 Ru (×2)"}, "top": {"eV_against_the_top_on_the_structures_mesh": 0.0, "parting_B1–N2_Å": 2.37, "bonded": "B to 3 Ru; N to 1 Ru (×2)"}, "after": {"eV_against_the_top_on_the_structures_mesh": -0.46, "parting_B1–N2_Å": 3.18, "bonded": "B to 3 Ru; N to 2 Ru; N to 1 Ru"}}, "at_the_top": {"bonds_to_the_slab_Å": {"B1–Ru(s)": [1.98, 1.99, 2.11], "N2–Ru(s)": [2.13], "N12–Ru(s)": [2.08]}, "own_bonds_Å": {"N2–C3": 1.47, "N2–C7": 1.34, "C7–C8": 1.51, "C7–N12": 1.34, "N12–C13": 1.47}, "bader_charge_e": -0.25, "bader_charges_e": {"B1": 0.08, "N2": -1.08, "C3": 0.32, "C7": 1.01, "C8": 0.02, "N12": -1.08, "C13": 0.32}, "work_function_eV": {"clean": 5.3, "with_it": 4.0}, "d_band_centre_of_the_bonded_atoms_when_clean_eV": -1.46, "largest_move_of_a_slab_atom_Å": 0.14, "wavenumbers_cm-1": "89i 55 91 102 119 156 190 218 240 254 280 352 373 446 518 521 530 561 619 810 957 1000 1019 1066 1075 1091 1121 1130 1346 1354 1366 1395 1404 1417 1423 1426 1430 1460 1469 2864 2891 2922 2945 2956 2967 2983 3031 3067", "structure_Å": "B1 0.00 0.00 1.20; N2 2.00 -0.82 2.19; C3 1.63 -1.99 2.98; H4 0.85 -2.55 2.44; H5 2.49 -2.67 3.11; H6 1.22 -1.72 3.97; C7 2.61 0.21 2.80; C8 2.94 0.09 4.27; H9 3.78 0.74 4.54; H10 3.22 -0.94 4.53; H11 2.08 0.37 4.90; N12 2.92 1.32 2.13; C13 3.43 2.46 2.90; H14 2.82 2.65 3.80; H15 4.49 2.33 3.18; H16 3.37 3.37 2.27; Ru(s) -1.32 -0.93 0.06; Ru(s) 1.58 -0.88 0.10; Ru(s) 0.13 1.62 0.05; Ru(s) 2.88 1.49 0.06"}}, "run_times": ["a search for a fragment's poses with the learned potential PET-MAD (80 atoms): 541 s on 16 vCPUs (AMD EPYC).", "a search for a step's saddles with the learned potential PET-MAD (80 atoms): 1,253 s on 16 vCPUs (AMD EPYC).", "rev-vdW-DF2 search for a saddle and its ends in our DFT code, with the learned potential PET-MAD choosing the steps, 2 runs (80 atoms): 540 to 1,279 s each on 16 vCPUs (AMD EPYC, Intel Xeon).", "rev-vdW-DF2 relaxation of a slab in our DFT code (64 atoms): 29 s on 16 vCPUs (AMD EPYC).", "rev-vdW-DF2 single point on a slab in our DFT code, with a search for lower electronic states, 3 runs (64 to 80 atoms): 18 to 939 s each on 16 vCPUs (AMD EPYC, Intel Xeon).", "r²SCAN+rVV10 single point on a slab in our DFT code, with a search for lower electronic states, 2 runs (64 to 80 atoms): 115 to 559 s each on 16 vCPUs (AMD EPYC, Intel Xeon).", "optB88-vdW single point on a slab in our DFT code, with a search for lower electronic states, 2 runs (64 to 80 atoms): 35 to 62 s each on 16 vCPUs (AMD EPYC).", "RPBE single point on a slab in our DFT code, with a search for lower electronic states, 2 runs (64 to 80 atoms): 31 to 37 s each on 16 vCPUs (AMD EPYC).", "searches for saddles and their ends with a learned potential, and not DFT (80 atoms): 17 s on one shared H100.", "rev-vdW-DF2 force constants of an adsorbate by finite differences in our DFT code, 3 runs (80 atoms): 454 to 1,469 s each on 16 vCPUs (AMD EPYC, Intel Xeon)."]}